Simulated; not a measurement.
{"formula": "LiZnNbO4", "space_group": "P4_322", "property": "band gap", "method": {"name": "HSE06, without phonons or spin–orbit coupling, but for the values that name the coupling", "program": "dft"}, "values": {"band_gap_eV": 4.59, "gap_type": "indirect", "valence_top_at": "M", "conduction_bottom_at": "Γ", "least_direct_gap_eV": 4.72, "least_direct_gap_at": "Γ", "band_gap_with_spin_orbit_eV": 4.58}, "structure": {"cell": {"a": 6.075, "c": 8.356}, "sites": [["Li", "4a", 0, 0.2153, 0], ["Zn", "4c", 0.2589, 0.2589, 0.625], ["Nb", "4b", 0.5, 0.2128, 0], ["O", "8d", 0.0163, 0.2631, 0.2529], ["O", "8d", 0.2657, 0.4816, 0.0159]], "relaxed_in": "r²SCAN", "starting_structure": "a measured one from the Crystallography Open Database"}, "ground_state": {"method": "r²SCAN", "program": "dft", "energy_above_hull_meV_per_atom": 0, "band_gap_eV": 3.43, "magnetic_order": "none"}, "notes_on_the_results": {"notes": ["The gap with spin–orbit coupling is HSE06's, less the 0.01 eV that the coupling takes from the gap in r²SCAN on this structure."], "on_the_method": {"known_error": "In our tests on 35 oxides of early transition metals to which it gave over 4 eV, HSE06's gap was always wider than the measured one, mostly an edge of absorption, by 1.0 eV on average."}}, "run_times": {"this_property": ["HSE06 single point with band energies (28 atoms, 3×3×3 k-mesh, bands at 6 k-points): 43 s on 16 vCPUs (AMD EPYC).", "r²SCAN+SOC single point with band energies (28 atoms, 36 k-points, with a search for the band edges over many further k-points): 66 s on 16 vCPUs (AMD EPYC).", "Together these used 29 vCPU-minutes.", "Of these, the runs added for a study of the band edges with spin–orbit coupling (methods run: r²SCAN+SOC) used 18 vCPU-minutes.", "A calculation may also rest on runs that weren't added for it."]}}